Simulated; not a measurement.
{"formula": "NiTcF6", "space_group": "R-3", "property": "magnetic ground state among collinear orders", "method": {"name": "r²SCAN+U (U = 2.4 eV on Ni)", "program": "dft", "known_error": "On oxides and halides with a U in our tests, it told rightly whether a magnet has a net moment or is an antiferromagnet in 158 of 184, missed measured ordered moments by 0.3 μB on average, and gave an order to 10 of 11 that really have none. Its competing phases and elements may have used any of our builds. Put on one zero, their energies agreed within 0.13 meV per atom in nine of ten, but about one magnetic run in fifty ended in another state."}, "notes": ["The moments are spins alone, and a site's is that within a sphere whose radius is about 0.4 of its atom's shortest bond. That holds only a third to three quarters of a 4d or 5d ion's spin."], "caution": "Some of these results are doubtful; see the notes after them.", "values": {"magnetic_order": "ferrimagnetic", "kind_of_order_is_decided_in_this_method": true, "net_moment_μB_per_formula_unit": 1.0, "magnetisation_T": 0.12, "site_moments_μB": {"Ni": -1.74, "Tc": 1.72, "F": 0.04}, "list_of_orders": [{"order": "the ground state's order (spins opposed in all of the Ni–Tc pairs at 3.71 Å, none of the Ni–Ni pairs at 5.05 Å and none of the Tc–Tc pairs at 5.05 Å)", "energy_meV_per_magnetic_atom": -23}, {"order": "spins opposed in 2/3 of the Ni–Tc pairs at 3.71 Å, 2/3 of the Ni–Ni pairs at 5.05 Å and 2/3 of the Tc–Tc pairs at 5.05 Å", "energy_meV_per_magnetic_atom": -15.3}, {"order": "spins opposed in half of the Ni–Tc pairs at 3.71 Å, 2/3 of the Ni–Ni pairs at 5.05 Å and 2/3 of the Tc–Tc pairs at 5.05 Å", "energy_meV_per_magnetic_atom": -12.0}, {"order": "parallel spins", "energy_meV_per_magnetic_atom": 0}]}, "structure": {"cell": {"a": 5.055, "c": 13.726}, "sites": [["Ni", "3a", 0, 0, 0], ["Tc", "3b", 0, 0, 0.5], ["F", "18f", 0.0054, 0.3708, 0.2488]], "relaxed_in": "r²SCAN+U (U = 2.4 eV on Ni)", "starting_structure": "a calculated one from the Open Quantum Materials Database"}, "ground_state": {"method": "r²SCAN+U", "program": "dft", "energy_above_hull_meV_per_atom": 0}, "notes_on_the_results": {"notes": ["By their coarse meshes of k-points, the list's energies can be several meV off.", "Spins are opposed in all of the Ni–Tc pairs at 3.71 Å and in none of the Ni–Ni pairs at 5.05 Å. The pairs that F bridges at over 140° are Ni–F–Tc at 3.71 Å (140°), all opposed.", "This is the lowest state found from nine collinear starts. The list's distances and energies, per Ni or Tc atom, are from rougher runs with fewer k-points, on the structure relaxed from parallel spins. With the full k-points, and relaxed only where that promised a gain, this state lies 23 meV per Ni or Tc atom below parallel spins. Relaxing this order promised next to no gain, so its structure is the one to which the parallel start relaxed. The list leaves out further states, from −11.9 up.", "The crystal has moments on Tc, which has no U, and in our tests on such compounds the gap in r²SCAN+U was typically a third of HSE06's."]}}